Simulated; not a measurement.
{"series": "Responses to fields and strains: Fluorite oxides with 2 Si on cation sites, in a cell of 32 formula units, as a (111) film at -1% strain", "what_changes": "the host", "about": "These values are gathered from the members' own records, and the series may have further members that aren't given here. A pair of members is compared in the methods that have both. The methods disagree on it if two put it in opposite orders, each by more than any stated margin, and it's otherwise too close to tell if one is within that margin. Signs are counted likewise. A percentage is null where the mean size is within the margin. Agreement between methods doesn't show that they're right.", "quantities": [{"quantity": "the polar phase's static permittivity normal to the film", "methods_and_checks": ["DFT, for one domain at 0 K, from structures that the learned potential PET-MAD proposed. Each functional has its own relaxations. Against measurements, the static permittivity of stress-free cells in r²SCAN+rVV10 had errors of −31 to +145% (8 values) in HfO2 and its alloys and −11 to +27% (6 values) in ZrO2 and its alloys."], "members": [{"member": "Hf0.5Zr0.5O2", "r²SCAN+rVV10": 26.2, "r²SCAN": 27.5, "PBEsol": 27.7, "LDA": 26.8}, {"member": "HfO2", "note": "In r²SCAN the polar cell lies 26% of the way from the pure phase to the tetragonal phase, so its piezoelectric constants can be far from an undistorted one's.", "r²SCAN+rVV10": 22.5, "r²SCAN": 23.5, "PBEsol": 23.8, "LDA": 22.3}, {"member": "ZrO2", "note": "In r²SCAN the polar cell lies 25% of the way from the pure phase to the tetragonal phase, so its piezoelectric constants can be far from an undistorted one's.", "r²SCAN+rVV10": 28.2, "r²SCAN": 29.0, "PBEsol": 30.0, "LDA": 29.1}], "agreement": {"margin": 0.3, "all methods": {"on_each_member's_sign": {"agree": 3, "disagree": 0}, "on_each_pair's_order": {"agree": 3, "disagree": 0}}, "r²SCAN against r²SCAN+rVV10": {"on_each_member's_sign": {"agree": 3, "disagree": 0}, "on_each_pair's_order": {"agree": 3, "disagree": 0}, "mean_difference": 1.03, "mean_absolute_difference_as_percent_of_the_mean_size": 4.0, "mean_absolute_difference_in_changes_between_members_as_percent_of_their_mean_size": 8.8}, "PBEsol against r²SCAN+rVV10": {"on_each_member's_sign": {"agree": 3, "disagree": 0}, "on_each_pair's_order": {"agree": 3, "disagree": 0}, "mean_difference": 1.53, "mean_absolute_difference_as_percent_of_the_mean_size": 6.0, "mean_absolute_difference_in_changes_between_members_as_percent_of_their_mean_size": 8.8}, "LDA against r²SCAN+rVV10": {"on_each_member's_sign": {"agree": 3, "disagree": 0}, "on_each_pair's_order": {"agree": 3, "disagree": 0}, "mean_difference": 0.433, "mean_absolute_difference_as_percent_of_the_mean_size": 2.2, "mean_absolute_difference_in_changes_between_members_as_percent_of_their_mean_size": 19.3}}}, {"quantity": "the polar phase's e33, in C/m²", "methods_and_checks": ["DFT, for one domain at 0 K, from structures that the learned potential PET-MAD proposed. Each functional has its own relaxations. Signs are for an axis along the polarisation, as counted from the fluorite structure. This quantity wasn't checked against measurements in HfO2 or ZrO2."], "members": [{"member": "Hf0.5Zr0.5O2", "r²SCAN+rVV10": -2.18, "r²SCAN": -2.22, "PBEsol": -2.03, "LDA": -2.14}, {"member": "HfO2", "note": "In r²SCAN the polar cell lies 26% of the way from the pure phase to the tetragonal phase, so its piezoelectric constants can be far from an undistorted one's.", "r²SCAN+rVV10": -1.69, "r²SCAN": -1.71, "PBEsol": -1.6, "LDA": -1.69}, {"member": "ZrO2", "note": "In r²SCAN the polar cell lies 25% of the way from the pure phase to the tetragonal phase, so its piezoelectric constants can be far from an undistorted one's.", "r²SCAN+rVV10": -1.88, "r²SCAN": -1.75, "PBEsol": -1.89, "LDA": -2.52}], "agreement": {"margin": 0.015, "all methods": {"on_each_member's_sign": {"agree": 3, "disagree": 0}, "on_each_pair's_order": {"agree": 2, "disagree": 1}}, "r²SCAN against r²SCAN+rVV10": {"on_each_member's_sign": {"agree": 3, "disagree": 0}, "on_each_pair's_order": {"agree": 3, "disagree": 0}, "mean_difference": 0.0233, "mean_absolute_difference_as_percent_of_the_mean_size": 3.3, "mean_absolute_difference_in_changes_between_members_as_percent_of_their_mean_size": 34.7}, "PBEsol against r²SCAN+rVV10": {"on_each_member's_sign": {"agree": 3, "disagree": 0}, "on_each_pair's_order": {"agree": 3, "disagree": 0}, "mean_difference": 0.0767, "mean_absolute_difference_as_percent_of_the_mean_size": 4.3, "mean_absolute_difference_in_changes_between_members_as_percent_of_their_mean_size": 32.7}, "LDA against r²SCAN+rVV10": {"on_each_member's_sign": {"agree": 3, "disagree": 0}, "on_each_pair's_order": {"agree": 2, "disagree": 1}, "mean_difference": -0.2, "mean_absolute_difference_as_percent_of_the_mean_size": 11.8, "mean_absolute_difference_in_changes_between_members_as_percent_of_their_mean_size": 138.8}}}, {"quantity": "the polar phase's d33 with its plane clamped, in pm/V", "methods_and_checks": ["DFT, for one domain at 0 K, from structures that the learned potential PET-MAD proposed. Each functional has its own relaxations. Signs are for an axis along the polarisation, as counted from the fluorite structure. This quantity wasn't checked against measurements in HfO2 or ZrO2."], "members": [{"member": "Hf0.5Zr0.5O2", "r²SCAN+rVV10": -5.45, "r²SCAN": -8.45, "PBEsol": -4.65, "LDA": -2.81}, {"member": "HfO2", "note": "In r²SCAN the polar cell lies 26% of the way from the pure phase to the tetragonal phase, so its piezoelectric constants can be far from an undistorted one's.", "r²SCAN+rVV10": -2.92, "r²SCAN": -4.19, "PBEsol": -3.11, "LDA": -2.26}, {"member": "ZrO2", "note": "In r²SCAN the polar cell lies 25% of the way from the pure phase to the tetragonal phase, so its piezoelectric constants can be far from an undistorted one's.", "r²SCAN+rVV10": -5.54, "r²SCAN": -8.17, "PBEsol": -5.4, "LDA": -3.13}], "agreement": {"margin": 0.05, "all methods": {"on_each_member's_sign": {"agree": 3, "disagree": 0}, "on_each_pair's_order": {"agree": 2, "disagree": 1}}, "r²SCAN against r²SCAN+rVV10": {"on_each_member's_sign": {"agree": 3, "disagree": 0}, "on_each_pair's_order": {"agree": 2, "disagree": 1}, "mean_difference": -2.3, "mean_absolute_difference_as_percent_of_the_mean_size": 49.6, "mean_absolute_difference_in_changes_between_members_as_percent_of_their_mean_size": 66.0}, "PBEsol against r²SCAN+rVV10": {"on_each_member's_sign": {"agree": 3, "disagree": 0}, "on_each_pair's_order": {"agree": 3, "disagree": 0}, "mean_difference": 0.25, "mean_absolute_difference_as_percent_of_the_mean_size": 8.1, "mean_absolute_difference_in_changes_between_members_as_percent_of_their_mean_size": 37.8}, "LDA against r²SCAN+rVV10": {"on_each_member's_sign": {"agree": 3, "disagree": 0}, "on_each_pair's_order": {"agree": 3, "disagree": 0}, "mean_difference": 1.9, "mean_absolute_difference_as_percent_of_the_mean_size": 41.0, "mean_absolute_difference_in_changes_between_members_as_percent_of_their_mean_size": 75.6}}}, {"quantity": "the tetragonal phase's static permittivity normal to the film, with its fourfold axis at about 55° to the film's normal", "methods_and_checks": ["DFT, for one domain at 0 K, from structures that the learned potential PET-MAD proposed. Each functional has its own relaxations. Against measurements, the static permittivity of stress-free cells in r²SCAN+rVV10 had errors of −31 to +145% (8 values) in HfO2 and its alloys and −11 to +27% (6 values) in ZrO2 and its alloys."], "members": [{"member": "Hf0.5Zr0.5O2", "note": "In every method the tetragonal cell has distorted with the cell's own period, and only 50 to 57% of the Hf and Zr that could have eight bonds keep them. That can halve its permittivity.", "r²SCAN+rVV10": 48.9, "r²SCAN": 49.3, "PBEsol": 55.4, "LDA": 43.1}, {"member": "HfO2", "note": "In every method the tetragonal cell has distorted with the cell's own period, and only 47 to 60% of the Hf and Zr that could have eight bonds keep them. That can halve its permittivity. The tetragonal phase's ions don't respond linearly to fields of ±1 MV/cm in r²SCAN+rVV10, so its linear values may hold only for much smaller ones.", "r²SCAN+rVV10": 181.5, "r²SCAN": 33.8, "PBEsol": 626.0, "LDA": 76.3}, {"member": "ZrO2", "note": "In r²SCAN+rVV10 and r²SCAN the tetragonal cell has distorted with the cell's own period, and only 73% of the Hf and Zr that could have eight bonds keep them. That can halve its permittivity.", "r²SCAN+rVV10": 81.4, "r²SCAN": 131.7, "PBEsol": 381.3, "LDA": 41.3}], "agreement": {"margin": 0.4, "all methods": {"on_each_member's_sign": {"agree": 3, "disagree": 0}, "on_each_pair's_order": {"agree": 0, "disagree": 3}}, "r²SCAN against r²SCAN+rVV10": {"on_each_member's_sign": {"agree": 3, "disagree": 0}, "on_each_pair's_order": {"agree": 1, "disagree": 2}, "mean_difference": -32.3, "mean_absolute_difference_as_percent_of_the_mean_size": 63.6, "mean_absolute_difference_in_changes_between_members_as_percent_of_their_mean_size": 149.3}, "PBEsol against r²SCAN+rVV10": {"on_each_member's_sign": {"agree": 3, "disagree": 0}, "on_each_pair's_order": {"agree": 3, "disagree": 0}, "mean_difference": 250.0, "mean_absolute_difference_as_percent_of_the_mean_size": 240.8, "mean_absolute_difference_in_changes_between_members_as_percent_of_their_mean_size": 330.3}, "LDA against r²SCAN+rVV10": {"on_each_member's_sign": {"agree": 3, "disagree": 0}, "on_each_pair's_order": {"agree": 2, "disagree": 1}, "mean_difference": -50.4, "mean_absolute_difference_as_percent_of_the_mean_size": 48.5, "mean_absolute_difference_in_changes_between_members_as_percent_of_their_mean_size": 75.0}}}, {"quantity": "the monoclinic phase's static permittivity normal to the film, with its long axis (when stress-free) at about 55° to the film's normal, its twofold axis at about 55° to the film's normal and the normal within its acute angle", "methods_and_checks": ["DFT, for one domain at 0 K, from structures that the learned potential PET-MAD proposed. Each functional has its own relaxations. Against measurements, the static permittivity of stress-free cells in r²SCAN+rVV10 had errors of −31 to +145% (8 values) in HfO2 and its alloys and −11 to +27% (6 values) in ZrO2 and its alloys."], "members": [{"member": "Hf0.5Zr0.5O2", "note": "In every method the monoclinic cell lies 32 to 36% of the way from the pure phase to the tetragonal phase, so its permittivity can be far from an undistorted one's.", "r²SCAN+rVV10": 20.9, "r²SCAN": 21.0, "PBEsol": 21.4, "LDA": 20.6}, {"member": "HfO2", "note": "In every method the monoclinic cell lies 29 to 32% of the way from the pure phase to the tetragonal phase, so its permittivity can be far from an undistorted one's.", "r²SCAN+rVV10": 19.4, "r²SCAN": 19.7, "PBEsol": 20.3, "LDA": 19.3}, {"member": "ZrO2", "note": "In every method the monoclinic cell lies 33 to 37% of the way from the pure phase to the tetragonal phase, so its permittivity can be far from an undistorted one's. The monoclinic phase's ions don't respond linearly to fields of ±1 MV/cm in r²SCAN+rVV10, so its linear values may hold only for much smaller ones.", "r²SCAN+rVV10": 21.7, "r²SCAN": 21.6, "PBEsol": 22.9}], "agreement": {"margin": 0.2, "all methods": {"on_each_member's_sign": {"agree": 3, "disagree": 0}, "on_each_pair's_order": {"agree": 3, "disagree": 0}}, "r²SCAN against r²SCAN+rVV10": {"on_each_member's_sign": {"agree": 3, "disagree": 0}, "on_each_pair's_order": {"agree": 3, "disagree": 0}, "mean_difference": 0.1, "mean_absolute_difference_as_percent_of_the_mean_size": 0.8, "mean_absolute_difference_in_changes_between_members_as_percent_of_their_mean_size": 17.4}, "PBEsol against r²SCAN+rVV10": {"on_each_member's_sign": {"agree": 3, "disagree": 0}, "on_each_pair's_order": {"agree": 3, "disagree": 0}, "mean_difference": 0.867, "mean_absolute_difference_as_percent_of_the_mean_size": 4.2, "mean_absolute_difference_in_changes_between_members_as_percent_of_their_mean_size": 30.4}, "LDA against r²SCAN+rVV10": {"on_each_member's_sign": {"agree": 2, "disagree": 0}, "on_each_pair's_order": {"agree": 1, "disagree": 0}, "mean_difference": -0.2, "mean_absolute_difference_as_percent_of_the_mean_size": 1.0, "mean_absolute_difference_in_changes_between_members_as_percent_of_their_mean_size": 13.3}}}]}